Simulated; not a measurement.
{"formula": "K8At5Br3", "space_group": "R-3m", "property": "point defect", "of": {"defect": "Sr on K's site", "site": ["K", "6c", 0, 0, 0.2579]}, "method": {"name": "HSE06 supercell at one k-point, with the atoms held where r²SCAN+rVV10 left them after a search in PBEsol, and corrected for its size", "program": "VASP 6.6.1, with our DFT code for the band gap and the permittivities, and pydefect 0.10.1 for the correction", "known_error": "Twenty donors' levels were 0.13 eV from measured ones on average, but the eight deeper than 0.1 eV were 0.3 off and the worst 1.2."}, "notes": ["Charges from +1 to −1 were calculated, in a supercell of 48 atoms whose images lie 9.8 Å apart. There, at one mean-value k-point, away from Γ, VASP relaxed eleven defect structures with PBEsol, and then, with r²SCAN+rVV10, the best at each charge that the defect held. A relaxation stops, often at its first step in the second functional, once it is predicted to gain under 4 meV more in the first or 8 meV in the second, and that gain is counted. One that runs out of steps may have up to 50 meV left. The size correction (after Kumagai and Oba) uses a static permittivity of 5.1. Of two sites it is on the one that is lowest at a charge of +1, by 0.04 eV in PBEsol. Its other charges were started only there, and on another site its levels may differ.", "Only the nearest neighbours are listed, so longer bonds may be left out.", "The remaining notes are on the crystal's structure and ground state.", "Nearly all the compounds of At from which the hull is built are copies of like elements' compounds, so a missing competing phase is likelier than usual.", "Spin–orbit coupling, left out unless a result names it, is strong in At. In our r²SCAN tests it raised four astatides' formation energies by 0.2 eV per At atom, lowered KAtF₄'s by as much, and narrowed the astatides' gaps by up to 0.9 eV.", "The gap in r²SCAN+rVV10 is typically 20 to 30% too narrow, by our tests.", "With spin–orbit coupling a gap in r²SCAN+rVV10 is usually too narrow, so it needn't be nearer the real one than the gap without."], "caution": "Some of these results are doubtful; see the notes after them.", "values": {"host_band_gap_eV": 4.01, "stable_charges": [1, 0], "transition_levels": [{"charges": "+1/0", "above_valence_band_eV": 3.85, "below_conduction_band_eV": 0.16, "kind": "shallow donor"}]}, "structure": {"cell": {"a": 9.811, "c": 24.129}, "sites": [["K", "6c", 0, 0, 0.2579], ["K", "18h", 0.1609, 0.8391, 0.5891], ["At", "3a", 0, 0, 0], ["At", "3b", 0, 0, 0.5], ["At", "9d", 0.5, 0, 0.5], ["Br", "9e", 0.5, 0, 0]], "relaxed_in": "r²SCAN+rVV10", "starting_structure": "a guess, made by putting other elements into another crystal's structure, with its cell estimated from like compounds, by learned potentials and a fit to DFT's volumes"}, "ground_state": {"method": "r²SCAN+rVV10", "program": "our DFT code", "energy_above_hull_meV_per_atom": 15, "magnetic_order": "none"}, "notes_on_the_results": {"notes": ["VASP then ran HSE06 on two of the defect's structures and on the perfect cell, with the atoms held. Those are the states that were stable in r²SCAN or might become so, and the hybrid hasn't tested any other charge. The valence-band top is the perfect cell's highest level, moved by r²SCAN's step from its k-point to the true top, and the gap of 4.0 eV is HSE06's by our DFT code. These values leave out spin–orbit coupling, which narrows the ground state's gap by 0.81 eV.", "As the Fermi level rises through the gap, the defect's charge goes from +1 to 0. (+1/0) is shallow: no deeper state of its electron was found, and a hydrogen-like model with a calculated band mass of 0.31 free-electron masses binds it by roughly 0.16 eV. No negative state was found to be stable in the gap.", "Counting from the valence-band top, the study from r²SCAN+rVV10's energies, in the same gap, has (+1/0) shallow, about 0.16 eV from the conduction-band bottom by a hydrogen-like model.", "At a charge of +1, it has 3 Br at 3.12 Å and 3 At at 3.41 Å, where K had 3 Br at 3.37 Å and 3 At at 3.59 Å.", "A shallow level's depth isn't the hybrid's own, since the model takes its mass and permittivity from the study in r²SCAN. HSE06 often makes so wide a gap too narrow, by a few tenths of an eV or, in the widest, by over 2 eV, so levels may lie further from one edge or both than is given, and one just inside the true gap may be missed."]}, "run_times": {"this_property": ["Our DFT code, r²SCAN single point, 2 runs (16 atoms): 23 s (16 k-points) and 52 s (4×4×4 k-mesh) on 4 vCPUs (Intel Xeon).", "Our DFT code, r²SCAN single point with band energies (16 atoms, 16 k-points, bands at 26 k-points): 18 s on 16 vCPUs (Intel Xeon).", "Our DFT code, r²SCAN single point with band energies, 2 runs (16 atoms): 22 s (16 k-points, bands at 3 k-points) and 43 s (3×3×3 k-mesh, bands at 4 k-points) on 4 vCPUs (Intel Xeon).", "Our DFT code, HSE06 single point (16 atoms, 2×2×2 k-mesh): 39 s on 16 vCPUs (AMD EPYC).", "Our DFT code, r²SCAN DFPT Γ-point phonons, permittivity and Born charges with their ground state (16 atoms, 16 k-points, 144-point k-mesh for the field's response in a reduced basis): 12 min on 16 vCPUs (Intel Xeon).", "pydefect, finite-size charge corrections, 13 runs: 2 to 3 s each on 4 vCPUs, summing to 30 s.", "Its runs, timed or not, include those on the perfect crystal, and the semilocal search for the defect's structures."]}}